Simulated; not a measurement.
{"material": "amorphous Ge₃₆As₂₉Se₃₅", "family": "infrared chalcogenide glasses", "design": {"base": "Ge", "second": "Se", "second_percent": 35, "third": "As", "third_percent": 29, "fourth": null, "fourth_percent": 0}, "nominal_atomic_percent": {"As": 29.0, "Ge": 36.0, "Se": 35.0}, "method": "One cell of this glass, which learned potentials quenched from the melt and DFT then relaxed. One cell's values scatter about the glass's. The melts were cooled under a load, which was chosen to bring six trial glasses near their measured densities. So fast a quench leaves more disorder than a real glass has, and the composition may really crystallise or unmix. VASP then calculated the cells in r²SCAN+rVV10 at one k-point, without spin. A cell counts as relaxed if no force is over 0.15 eV/Å. A learned potential proposes how the ions follow a strain or a field, and directions in which it slides are pinned. That can leave one cell's modulus a fifth too high. The moduli are Voigt's averages, an upper bound. Neighbours are counted within 0.4 Å of the sum of their covalent radii but not across four-membered rings, and their means are over the atoms. The mean bond length averages each kind of bond's median. The formation energy is from the elements' crystals and molecules, whose runs had their own cutoff and k-meshes, with no correction. The electrons' responses are plain r²SCAN's. The spectrum is of independent electrons on a finer mesh, with the empty bands raised by HSE06's shift. Tauc's line is fitted where α is 100,000 to 400,000 per cm. The index is at 1550 nm, from that spectrum alone. The index leaves out the defects' absorption, below the Tauc gap or under 0.25 eV in r²SCAN. A nearly gapless cell's index can be a fifth from the others'.", "check_against_measurements": {"summary": "Against measurements on chalcogenide films and glasses, this method's mean error, and its root-mean-square error in a change, were: density 3% low and 4% (32 cases, and 1 with no value); Young's modulus 14% low and 20% (32 cases); index 7% high and 11% (18 cases); dielectric constant κ 4% high and 24% (8 cases, and 2 with no value); Tauc gap 22% low and 29% (27 cases). Over amorphous materials of all sorts, they were 1% high and 2% for 50 bond lengths, and 1% high and 13% for 53 coordination numbers. Between like materials the Tauc gap did no better than predicting no change. There were too few cases to judge dielectric constant κ. No formation energy or thermal conductivity was compared.", "properties": {"density": {"bar": "met", "least_change_taken_as_resolved": "10%"}, "Young's modulus": {"bar": "missed, with an error in a change of 20%, against a bar of 13% and 44% for predicting no change", "least_change_taken_as_resolved": "22%"}, "refractive index": {"bar": "missed, with an error in a change of 11%, against a bar of 3.5% and 22% for predicting no change", "least_change_taken_as_resolved": "13%"}, "mean bond length": {"bar": "missed, with an error in a change of 2.7% among films, against a bar of 2% and 22% for predicting no change", "least_change_taken_as_resolved": "4%"}, "mean coordination number": {"bar": "missed, with an error in a change of 13% (15% among films), against a bar of 10% and 69% for predicting no change", "least_change_taken_as_resolved": "17%"}}, "failed": {"Tauc gap, between like materials": "an error in a change of 29%, against a bar of 9% and 24% for predicting no change"}}, "atoms_in_the_cell": {"As": 28, "Ge": 35, "Se": 34}, "density_g_per_cm3": 4.826, "youngs_modulus_gpa": 33.711, "mean_coordination": 2.969, "mean_bond_length_angstrom": 2.47, "formation_energy_ev_per_atom": -0.038, "refractive_index": 4.083, "tauc_gap_ev": 0.648, "bulk_modulus_gpa": 24.27, "shear_modulus_gpa": 13.288, "hse06_gap_between_levels_at_gamma_ev": 0.748, "failures": ["It gave no response to a field. Its ε∞ was very uneven or far too large, as a level in the gap can make it, and is left out."], "structure_from_the_learned_potential": {"cubic_cell_side_angstrom": 13.678, "positions_angstrom": {"As": [[6.63, 3.058, 2.538], [9.954, 8.879, 11.281], [11.667, 11.666, 3.645], [4.12, 7.032, 8.827], [9.107, 11.458, 6.294], [13.597, 7.435, 12.43], [11.428, 9.193, 3.374], [5.031, 6.985, 11.157], [10.072, 9.649, 8.942], [10.561, 9.336, 1.036], [13.345, 10.565, 9.61], [5.803, 10.659, 12.375], [3.469, 12.439, 9.414], [1.873, 13.275, 7.781], [3.614, 0.723, 6.421], [12.056, 5.622, 4.106], [3.62, 10.345, 8.238], [1.502, 11.257, 6.348], [8.181, 13.389, 4.969], [1.269, 12.253, 4.079], [9.047, 11.897, 8.734], [3.584, 7.825, 0.774], [0.9, 8.079, 3.93], [8.49, 7.219, 1.863], [6.907, 9.055, 2.54], [0.303, 6.113, 2.642], [6.746, 8.754, 11.05], [11.412, 12.228, 6.022]], "Ge": [[5.899, 9.863, 9.042], [9.564, 5.396, 12.612], [12.017, 13.556, 0.235], [12.843, 5.664, 8.805], [3.937, 2.602, 12.777], [1.994, 9.506, 9.874], [1.39, 7.639, 6.369], [6.393, 5.159, 10.198], [12.423, 7.253, 0.985], [7.217, 2.863, 11.094], [0.977, 4.306, 12.252], [12.781, 12.916, 10.322], [8.77, 7.888, 7.78], [4.384, 4.072, 2.366], [12.243, 10.965, 0.114], [7.74, 3.137, 6.325], [3.155, 7.772, 3.19], [2.487, 2.341, 2.544], [1.988, 0.925, 4.572], [10.556, 4.103, 2.779], [12.308, 9.482, 11.707], [0.567, 1.913, 9.196], [11.324, 1.658, 3.24], [13.078, 4.131, 5.779], [5.188, 9.665, 0.87], [10.607, 6.523, 10.593], [0.324, 2.029, 13.495], [10.528, 1.923, 10.451], [1.59, 8.913, 13.489], [12.907, 10.565, 7.095], [8.483, 10.626, 1.51], [3.616, 11.471, 3.888], [10.091, 6.723, 5.926], [9.395, 12.38, 3.023], [8.173, 5.012, 3.007]], "Se": [[9.375, 8.616, 4.431], [10.829, 13.245, 11.75], [7.84, 11.672, 13.142], [4.261, 9.315, 4.642], [6.609, 8.588, 7.145], [4.023, 4.752, 0.112], [11.361, 4.098, 7.42], [8.575, 5.862, 9.25], [12.977, 3.787, 10.547], [9.797, 0.505, 1.44], [11.357, 4.987, 0.56], [12.65, 8.218, 6.854], [2.791, 3.302, 10.856], [9.665, 1.62, 5.268], [0.294, 3.08, 2.099], [12.015, 0.641, 8.579], [7.565, 6.417, 13.435], [5.792, 1.279, 12.209], [5.949, 2.51, 4.751], [4.494, 11.819, 1.694], [2.489, 10.515, 11.965], [6.659, 12.122, 9.059], [0.484, 10.293, 1.402], [13.606, 1.76, 5.559], [0.995, 0.338, 11.157], [8.951, 3.076, 12.745], [8.249, 1.584, 9.408], [7.9, 5.463, 5.34], [4.894, 12.57, 5.606], [4.981, 4.785, 8.327], [2.638, 1.006, 0.478], [4.208, 5.772, 4.027], [1.869, 7.07, 9.955], [1.224, 5.157, 6.888]]}}, "structure_relaxed_by_dft": {"cubic_cell_side_angstrom": 13.609, "positions_angstrom": {"As": [[6.6, 2.84, 2.742], [9.912, 8.849, 11.232], [11.624, 11.818, 3.673], [4.142, 6.847, 8.685], [8.928, 11.478, 6.229], [13.486, 7.443, 12.402], [11.534, 9.319, 3.399], [5.027, 6.932, 11.057], [9.931, 9.676, 8.901], [10.609, 9.395, 1.082], [13.397, 10.685, 9.577], [5.785, 10.533, 12.352], [2.935, 12.156, 9.39], [1.533, 13.114, 7.632], [3.399, 0.692, 6.496], [11.997, 5.668, 3.944], [3.502, 10.194, 8.092], [1.375, 11.107, 6.19], [8.099, 13.488, 4.909], [1.217, 12.195, 3.947], [8.905, 11.944, 8.696], [3.593, 7.728, 0.816], [0.906, 8.023, 3.868], [8.554, 7.089, 1.867], [6.976, 8.925, 2.595], [0.437, 5.982, 2.581], [6.736, 8.709, 10.94], [11.26, 12.224, 6.081]], "Ge": [[5.784, 9.847, 8.98], [9.586, 5.287, 12.481], [11.952, 13.576, 0.109], [12.834, 5.735, 8.79], [3.925, 2.488, 12.747], [1.864, 9.075, 9.672], [1.352, 7.615, 6.323], [6.388, 5.05, 10.176], [12.292, 7.055, 1.038], [7.112, 2.791, 11.083], [1.111, 4.399, 12.174], [12.539, 12.985, 10.188], [8.708, 7.853, 7.731], [4.427, 4.001, 2.432], [12.24, 10.969, 0.06], [7.831, 3.296, 6.436], [3.174, 7.696, 3.214], [2.438, 2.372, 2.599], [1.877, 0.922, 4.572], [10.604, 3.957, 2.746], [12.278, 9.507, 11.575], [0.521, 2.049, 9.164], [11.456, 1.537, 3.271], [12.952, 4.196, 5.691], [5.246, 9.523, 0.926], [10.599, 6.478, 10.468], [0.243, 2.127, 13.381], [10.416, 2.044, 10.428], [1.633, 8.82, 13.414], [12.722, 10.493, 7.115], [8.475, 10.585, 1.54], [3.588, 11.43, 3.859], [10.17, 6.744, 5.881], [9.329, 12.393, 3.013], [8.179, 4.849, 2.959]], "Se": [[9.499, 8.765, 4.506], [10.613, 13.286, 11.653], [7.809, 11.612, 13.095], [4.26, 9.292, 4.646], [6.549, 8.568, 7.077], [4.208, 4.635, 0.137], [11.277, 4.149, 7.377], [8.549, 5.736, 9.158], [12.943, 3.88, 10.549], [9.781, 0.542, 1.374], [11.399, 4.735, 0.43], [12.519, 8.13, 6.869], [2.855, 3.238, 10.81], [9.639, 1.717, 5.285], [0.183, 2.997, 2.148], [11.822, 0.93, 8.512], [7.723, 6.613, 13.281], [5.725, 1.12, 12.101], [5.92, 2.559, 5.013], [4.657, 11.739, 1.75], [2.732, 10.08, 11.726], [6.545, 12.095, 9.108], [0.647, 10.43, 1.277], [13.389, 1.775, 5.514], [0.836, 0.426, 11.135], [8.734, 3.064, 12.818], [8.199, 1.596, 9.353], [7.9, 5.518, 5.239], [4.774, 12.552, 5.646], [5.089, 4.629, 8.223], [2.531, 0.996, 0.518], [4.358, 5.757, 4.042], [2.021, 6.614, 9.921], [1.224, 5.12, 6.796]]}}, "run_times": ["melt and quench on a learned NEP in LAMMPS, and an anneal on PET-MAD-S 1.6, 6 runs (97 to 103 atoms): 1,041 to 1,519 s each on 4 vCPUs (AMD EPYC).", "r²SCAN+rVV10 relaxation in VASP, 6 runs (97 to 103 atoms): 498 to 1,416 s each on 16 vCPUs (AMD EPYC, Intel Xeon).", "r²SCAN response to a field in VASP, 3 runs (97 to 103 atoms): 2,413 to 2,720 s each on 16 vCPUs (AMD EPYC).", "r²SCAN+rVV10 force constants in VASP, 3 runs (97 to 103 atoms): 401 to 650 s each on 16 vCPUs (AMD EPYC).", "r²SCAN+rVV10 elastic constants in VASP, 6 runs (97 to 103 atoms): 612 to 1,636 s each on 16 vCPUs (AMD EPYC, Intel Xeon).", "HSE06 levels in VASP, 4 runs (97 to 103 atoms): 112 to 246 s each on 16 vCPUs (AMD EPYC, Intel Xeon).", "r²SCAN optical spectrum in VASP, 4 runs (97 to 103 atoms): 347 to 657 s each on 16 vCPUs (AMD EPYC, Intel Xeon).", "r²SCAN response to a field in VASP, with no result: 128 s on 16 vCPUs (AMD EPYC)."]}